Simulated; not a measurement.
{"material": "LuSi on c-BN(001)", "family": "contacts to nitride semiconductors", "design": {"semiconductor": "c-BN", "face": "(001)", "contact": "LuSi"}, "name": "LuSi on c-BN(001)", "semiconductor": "c-BN", "semiconductor_face": "(001)", "contact": "LuSi", "contact_structure": "CrB type", "contact_space_group": "Cmcm", "spin": "none, so any magnetic order is left out", "terminating_element": null, "segregated_element": null, "method": "Periodic cells of alternating semiconductor and contact, each with two interfaces and its own orientation of the contact, which takes the strain. The learned potential PET-MAD chose each cell's endings and arrangement. Our DFT code then relaxed all but the semiconductor's middle in r²SCAN (PAW, 480 eV). A barrier joins r²SCAN's Fermi level to the bulk's HSE06 band edges through the electrostatic potential in that middle, with spin–orbit coupling in the valence edge. It and the interface energy are means of the cell's two interfaces. The interface energy is against the bulk semiconductor and the strained contact, whose strain energy is the learned potential's, at the chemical potentials given, which are in the middle of any range that is left free, and against the pure element for any added atoms. That with no reservoir has each cell at the potentials that favour it least, of those that the two crystals allow. A relaxation has settled once its forces are under 0.12 eV/Å and the next step promises under 0.03 eV, or once they are under 0.35 eV/Å and two steps have gained under 0.03 eV.", "check_against_measurements": {"summary": "This method failed its comparison with measurements on such contacts. Against published electron barriers of 13 contacts on GaN and AlN, it was 1.16 eV off (root mean square), though studies of n-type and p-type layers differ by more than that among themselves. Within one study, the difference between two contacts was 1.00 eV off, which is worse than the 0.42 eV of predicting none. AlGaN₂, BN, most compounds and interface energies are unchecked. That comparison came before the search was made to favour stoichiometric faces, and a rerun of most of its cases was still worse than predicting none. The calculated gaps of GaN and AlN are 3.15 and 5.61 eV, against a measured 3.43 (Liu et al., MRS Proceedings) and 6.02 (Physical Review B 82, 075208, 2010). So these values are this method's, and aren't known to be a real contact's.", "properties": {}}, "known_limit": "Where our DFT code holds a lanthanide's 4f shell in the core, it uses pslibrary's PAW files with an added f projector. That projector was set by agreement with VASP, so a repeat in VASP isn't wholly independent.", "notes": ["with one cell, the barrier is that of the arrangement found, and another search could give a different one", "the 4f electrons of Lu are held in the core, as for a trivalent atom", "every interface is clean and at 0 K; the search lets the outer 3 to 4 Å of each crystal mix, which for a reactive metal can take up most or all of the contact, as that may be only 11 Å thick", "the search is short and can miss the lowest arrangement, and the barriers have no image lowering or band bending", "the k-mesh is shifted to leave out the zone's centre, so states at a band's very edge aren't sampled; a negative barrier means that the Fermi level lies in the band, and its size is rough", "VASP supplied the band edges' small steps from the k-mesh to the true extrema, and the spin–orbit shift", "in choosing the cells, any more or less N than a stoichiometric face has was priced at whichever end of the semiconductor's range of chemical potentials favours it least"], "electron_barrier_eV": 3.26, "hole_barrier_eV": 2.52, "hse06_band_gap_eV": 5.78, "interface_energy_J_per_m2": 3.1, "interface_energy_with_no_reservoir_J_per_m2": 4.03, "values_are": "means over the cells", "cells_without_a_result": 0, "barrier_standard_error_eV": 0.33, "barrier_standard_error_is": "from the difference between a cell's two interfaces", "chemical_potentials_against_the_elements_eV": {"B": -1.32, "N": -1.32, "Lu": -0.87, "Si": -0.87}, "cells": [{"contact_face": "(010)", "contact_strains_percent": [5.1, -6.9], "area_angstrom2": 45.7, "formula": "B62Lu18N64Si15", "electron_barrier_eV": 3.26, "hole_barrier_eV": 2.52, "interface_energy_J_per_m2": 3.1, "rough_electron_barriers_at_the_semiconductors_upper_and_lower_faces_from_the_field_in_its_middle_eV": [2.92, 3.59], "k_mesh": [6, 4, 1], "largest_force_eV_per_angstrom": 0.232, "relaxation_settled": true, "thickest_mixed_layer_angstrom": 0.6, "contact_atoms": 33, "contact_atoms_over_3.6_angstrom_from_the_semiconductors": 23, "structure_from_the_learned_potential": {"lattice_angstrom": [[2.555, 5.11, 0.0], [-7.665, 2.555, 0.0], [0.525, -0.736, 31.442]], "species": ["Lu", "Lu", "Lu", "Lu", "Lu", "Lu", "Si", "Si", "Si", "N", "N", "N", "N", "B", "B", "B", "B", "B", "B", "B", "N", "N", "N", "N", "N", "N", "N", "B", "B", "B", "B", "B", "B", "B", "N", "N", "N", "N", "N", "N", "N", "B", "B", "B", "B", "B", "B", "B", "N", "N", "N", "N", "N", "N", "N", "B", "B", "B", "B", "B", "B", "B", "N", "N", "N", "N", "N", "N", "N", "B", "B", "B", "B", "B", "B", "B", "N", "N", "N", "N", "N", "N", "N", "B", "B", "B", "B", "B", "B", "B", "N", "N", "N", "N", "N", "N", "N", "B", "B", "B", "B", "B", "B", "B", "N", "N", "N", "N", "N", "N", "N", "B", "B", "B", "B", "B", "B", "B", "N", "N", "N", "N", "N", "N", "N", "B", "B", "B", "B", "B", "B", "N", "N", "Lu", "N", "N", "Lu", "Lu", "Lu", "Lu", "Lu", "Si", "Si", "Si", "Si", "Si", "Si", "Lu", "Lu", "Lu", "Lu", "Lu", "Lu", "Si", "Si", "Si", "Si", "Si", "Si"], "cartesian_positions_angstrom": [[-1.269, 3.839, -12.023], [-4.621, 3.106, -11.889], [2.08, 4.579, -11.895], [-3.242, 6.072, -9.734], [0.682, 1.619, -9.741], [-2.56, 1.272, -9.671], [-1.294, 3.828, -9.37], [-4.15, 3.257, -8.725], [1.586, 4.428, -8.707], [-1.398, 5.176, -8.167], [-1.165, 2.489, -8.166], [-3.905, 4.941, -8.016], [1.347, 2.737, -8.018], [-0.126, 5.112, -7.274], [-2.43, 2.554, -7.267], [-2.609, 5.094, -7.215], [0.05, 2.577, -7.216], [-5.484, 2.584, -7.145], [-7.286, 2.527, -7.147], [-5.113, 5.11, -7.139], [-2.56, 1.278, -6.401], [-2.541, 3.807, -6.331], [-0.021, 3.861, -6.33], [-2.583, 6.386, -6.32], [0.028, 1.28, -6.318], [-5.058, 6.385, -6.249], [-5.164, 3.836, -6.251], [-3.842, 1.287, -5.444], [-1.272, 1.27, -5.442], [1.282, 3.864, -5.407], [-3.841, 3.802, -5.411], [-1.278, 3.832, -5.407], [-6.397, 3.846, -5.353], [-3.818, 6.374, -5.354], [-1.277, 5.114, -4.528], [-1.28, 2.552, -4.526], [-3.827, 2.54, -4.516], [1.276, 5.127, -4.514], [1.271, 2.573, -4.498], [-3.826, 5.089, -4.497], [-6.383, 2.555, -4.481], [2.558, 5.111, -3.598], [-0.004, 2.564, -3.607], [-5.106, 2.556, -3.596], [-5.11, 5.109, -3.599], [-0.001, 5.117, -3.613], [-2.551, 2.548, -3.61], [-2.55, 5.102, -3.606], [0.0, 1.278, -2.71], [0.0, 3.832, -2.71], [-5.11, 3.832, -2.71], [-5.11, 6.387, -2.71], [-2.555, 1.278, -2.71], [-2.555, 3.832, -2.71], [-2.555, 6.387, -2.71], [-3.832, 6.387, -1.807], [-6.387, 3.832, -1.807], [-1.278, 6.387, -1.807], [-3.832, 3.832, -1.807], [1.278, 3.832, -1.807], [-1.278, 1.278, -1.807], [-1.278, 3.832, -1.807], [-6.387, 2.555, -0.903], [-6.387, 5.11, -0.903], [-3.832, 2.555, -0.903], [-3.832, 5.11, -0.903], [1.278, 5.11, -0.903], [-1.278, 2.555, -0.903], [-1.278, 5.11, -0.903], [-2.555, 5.11, 0.0], [-5.11, 2.555, 0.0], [0.0, 5.11, 0.0], [-2.555, 2.555, 0.0], [-5.11, 5.11, 0.0], [0.0, 0.0, 0.0], [0.0, 2.555, 0.0], [-2.555, 6.387, 0.903], [-5.11, 3.832, 0.903], [-2.555, 1.278, 0.903], [-2.555, 3.832, 0.903], [-5.11, 6.387, 0.903], [0.0, 1.278, 0.903], [0.0, 3.832, 0.903], [-1.278, 3.832, 1.807], [-1.278, 6.387, 1.807], [1.278, 3.832, 1.807], [-1.278, 1.278, 1.807], [-3.832, 3.832, 1.807], [-3.832, 6.387, 1.807], [-6.387, 3.832, 1.807], [-1.278, 5.11, 2.71], [-3.832, 2.555, 2.71], [1.278, 5.11, 2.71], [-1.278, 2.555, 2.71], [-3.832, 5.11, 2.71], [-6.387, 2.555, 2.71], [-6.387, 5.11, 2.71], [-0.012, 2.542, 3.601], [-0.008, 5.113, 3.598], [-5.102, 5.112, 3.596], [0.006, 0.004, 3.599], [-2.562, 2.547, 3.607], [-2.547, 5.113, 3.603], [-5.098, 2.556, 3.601], [-0.012, 1.282, 4.507], [-5.104, 6.385, 4.506], [-2.563, 1.269, 4.511], [-5.09, 3.831, 4.508], [-0.016, 3.824, 4.509], [-2.537, 6.376, 4.526], [-2.549, 3.848, 4.533], [1.267, 3.82, 5.35], [-1.298, 1.265, 5.386], [-6.369, 3.811, 5.386], [-3.798, 6.425, 5.424], [-1.274, 3.826, 5.421], [-3.836, 3.849, 5.437], [-1.27, 6.379, 5.457], [-6.406, 2.57, 6.243], [1.225, 5.107, 6.267], [-3.757, 2.536, 6.298], [-6.362, 5.095, 6.292], [-1.256, 2.502, 6.355], [-3.847, 5.125, 6.407], [-1.274, 5.104, 6.448], [-2.564, 2.774, 7.061], [-5.091, 7.59, 7.046], [-5.123, 5.567, 7.074], [0.017, 4.766, 7.099], [0.097, 2.437, 7.243], [-2.687, 5.056, 7.569], [0.045, 1.081, 8.111], [0.16, 3.773, 8.127], [-5.076, 3.007, 8.148], [-2.728, 3.578, 8.234], [-2.766, 6.068, 8.676], [2.099, 4.204, 9.266], [-1.113, 2.618, 9.424], [-2.851, 5.315, 10.725], [-6.318, 4.026, 11.507], [0.462, 5.604, 11.74], [-4.047, 2.486, 11.991], [-0.902, 3.18, 12.144], [-4.999, 6.553, 12.096], [-3.237, 6.994, 13.635], [-2.498, 2.608, 13.834], [0.952, 3.508, 13.743], [-4.528, 4.45, 14.292], [-1.213, 5.184, 14.366], [-0.306, 0.962, 14.395], [-3.292, 6.948, 16.563], [-2.454, 2.685, 16.612], [0.958, 3.515, 16.59], [-4.576, 4.39, 17.221], [-1.16, 5.25, 17.221], [-0.332, 0.954, 17.23], [-2.856, 4.86, 18.84], [0.529, 5.659, 18.888], [-6.297, 3.912, 18.834]]}, "structure_relaxed_in_r2scan": {"lattice_angstrom": [[2.555, 5.11, 0.0], [-7.665, 2.555, 0.0], [0.472, -0.714, 31.402]], "species": ["Lu", "Lu", "Lu", "Lu", "Lu", "Lu", "Si", "Si", "Si", "N", "N", "N", "N", "B", "B", "B", "B", "B", "B", "B", "N", "N", "N", "N", "N", "N", "N", "B", "B", "B", "B", "B", "B", "B", "N", "N", "N", "N", "N", "N", "N", "B", "B", "B", "B", "B", "B", "B", "N", "N", "N", "N", "N", "N", "N", "B", "B", "B", "B", "B", "B", "B", "N", "N", "N", "N", "N", "N", "N", "B", "B", "B", "B", "B", "B", "B", "N", "N", "N", "N", "N", "N", "N", "B", "B", "B", "B", "B", "B", "B", "N", "N", "N", "N", "N", "N", "N", "B", "B", "B", "B", "B", "B", "B", "N", "N", "N", "N", "N", "N", "N", "B", "B", "B", "B", "B", "B", "B", "N", "N", "N", "N", "N", "N", "N", "B", "B", "B", "B", "B", "B", "N", "N", "Lu", "N", "N", "Lu", "Lu", "Lu", "Lu", "Lu", "Si", "Si", "Si", "Si", "Si", "Si", "Lu", "Lu", "Lu", "Lu", "Lu", "Lu", "Si", "Si", "Si", "Si", "Si", "Si"], "cartesian_positions_angstrom": [[-1.271, 3.814, -12.024], [-4.627, 3.035, -11.847], [2.082, 4.588, -11.847], [-3.231, 6.052, -9.672], [0.688, 1.539, -9.634], [-2.555, 1.266, -9.681], [-1.271, 3.828, -9.368], [-4.139, 3.208, -8.672], [1.584, 4.445, -8.664], [-1.393, 5.176, -8.186], [-1.158, 2.477, -8.189], [-3.903, 4.913, -8.023], [1.351, 2.743, -8.024], [-0.106, 5.104, -7.293], [-2.446, 2.547, -7.292], [-2.609, 5.085, -7.221], [0.057, 2.572, -7.22], [-5.48, 2.578, -7.164], [-7.292, 2.527, -7.163], [-5.108, 5.107, -7.141], [-2.554, 1.271, -6.412], [-2.532, 3.799, -6.342], [-0.02, 3.855, -6.339], [-2.585, 6.372, -6.325], [0.031, 1.285, -6.323], [-5.057, 6.384, -6.253], [-5.157, 3.829, -6.255], [-3.844, 1.282, -5.463], [-1.265, 1.272, -5.462], [1.286, 3.86, -5.427], [-3.837, 3.802, -5.428], [-1.277, 3.832, -5.42], [-6.397, 3.853, -5.374], [-3.819, 6.365, -5.371], [-1.279, 5.114, -4.531], [-1.278, 2.55, -4.531], [-3.833, 2.54, -4.529], [1.278, 5.123, -4.529], [1.267, 2.576, -4.5], [-3.828, 5.086, -4.499], [-6.388, 2.555, -4.486], [2.557, 5.112, -3.609], [-0.004, 2.56, -3.613], [-5.112, 2.553, -3.609], [-5.113, 5.11, -3.607], [-0.0, 5.116, -3.625], [-2.556, 2.549, -3.624], [-2.554, 5.105, -3.615], [0.0, 1.278, -2.71], [0.0, 3.832, -2.71], [-5.11, 3.832, -2.71], [-5.11, 6.387, -2.71], [-2.555, 1.278, -2.71], [-2.555, 3.832, -2.71], [-2.555, 6.387, -2.71], [-3.832, 6.387, -1.807], [-6.387, 3.832, -1.807], [-1.278, 6.387, -1.807], [-3.832, 3.832, -1.807], [1.278, 3.832, -1.807], [-1.278, 1.278, -1.807], [-1.278, 3.832, -1.807], [-6.387, 2.555, -0.903], [-6.387, 5.11, -0.903], [-3.832, 2.555, -0.903], [-3.832, 5.11, -0.903], [1.278, 5.11, -0.903], [-1.278, 2.555, -0.903], [-1.278, 5.11, -0.903], [-2.555, 5.11, 0.0], [-5.11, 2.555, 0.0], [0.0, 5.11, 0.0], [-2.555, 2.555, 0.0], [-5.11, 5.11, 0.0], [0.0, 0.0, 0.0], [0.0, 2.555, 0.0], [-2.555, 6.387, 0.903], [-5.11, 3.832, 0.903], [-2.555, 1.278, 0.903], [-2.555, 3.832, 0.903], [-5.11, 6.387, 0.903], [0.0, 1.278, 0.903], [0.0, 3.832, 0.903], [-1.278, 3.832, 1.807], [-1.278, 6.387, 1.807], [1.278, 3.832, 1.807], [-1.278, 1.278, 1.807], [-3.832, 3.832, 1.807], [-3.832, 6.387, 1.807], [-6.387, 3.832, 1.807], [-1.278, 5.11, 2.71], [-3.832, 2.555, 2.71], [1.278, 5.11, 2.71], [-1.278, 2.555, 2.71], [-3.832, 5.11, 2.71], [-6.387, 2.555, 2.71], [-6.387, 5.11, 2.71], [-0.01, 2.547, 3.602], [-0.006, 5.115, 3.603], [-5.105, 5.107, 3.606], [0.002, 0.001, 3.609], [-2.56, 2.557, 3.615], [-2.548, 5.112, 3.619], [-5.1, 2.553, 3.618], [-0.012, 1.288, 4.506], [-5.107, 6.376, 4.502], [-2.56, 1.274, 4.51], [-5.095, 3.835, 4.512], [-0.023, 3.826, 4.512], [-2.537, 6.378, 4.528], [-2.554, 3.848, 4.539], [1.266, 3.811, 5.358], [-1.302, 1.267, 5.399], [-6.364, 3.811, 5.4], [-3.791, 6.419, 5.429], [-1.288, 3.835, 5.431], [-3.848, 3.854, 5.447], [-1.27, 6.396, 5.459], [-6.412, 2.565, 6.237], [1.224, 5.101, 6.268], [-3.761, 2.555, 6.294], [-6.357, 5.097, 6.31], [-1.257, 2.516, 6.362], [-3.843, 5.133, 6.413], [-1.287, 5.112, 6.448], [-2.569, 2.79, 7.077], [-5.099, 7.593, 7.048], [-5.113, 5.564, 7.143], [0.009, 4.782, 7.095], [0.101, 2.445, 7.235], [-2.666, 5.092, 7.514], [0.028, 1.072, 8.109], [0.163, 3.794, 8.13], [-5.091, 2.99, 8.065], [-2.728, 3.571, 8.273], [-2.75, 6.078, 8.621], [2.101, 4.202, 9.255], [-1.078, 2.552, 9.361], [-2.989, 5.018, 10.46], [-6.401, 4.019, 11.544], [0.407, 5.604, 11.718], [-4.192, 2.366, 12.004], [-0.976, 3.161, 12.093], [-5.004, 6.487, 12.079], [-3.351, 6.992, 13.671], [-2.573, 2.632, 13.785], [0.884, 3.51, 13.692], [-4.636, 4.403, 14.319], [-1.282, 5.209, 14.305], [-0.383, 0.971, 14.374], [-3.356, 6.931, 16.553], [-2.515, 2.679, 16.596], [0.904, 3.516, 16.576], [-4.637, 4.373, 17.241], [-1.223, 5.247, 17.21], [-0.377, 0.95, 17.223], [-2.925, 4.851, 18.831], [0.477, 5.654, 18.842], [-6.347, 3.893, 18.851]]}}], "notes_on_the_results": {"notes": ["in cell 1 one or more of the contact's atoms have at least four N neighbours, as in their nitride, which the mixed layer's thickness can miss; the barrier is that of this reacted interface", "the search could add or remove atoms at the chemical potentials given, as if from a reservoir, and the interface energy includes what that gained; had the two crystals been their only source, with pure elements left over, the same cells would give 4.03 J/m², or less if those elements reacted in turn"]}, "run_times": ["structure search with the learned potential PET-MAD (159 atoms): 871 s on 16 vCPUs (AMD EPYC).", "r²SCAN relaxation in our DFT code (159 atoms): 670 s on 16 vCPUs (Intel Xeon).", "r²SCAN single point in our DFT code (159 atoms): 680 s on 16 vCPUs (Intel Xeon)."]}